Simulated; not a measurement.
{"formula": "CuMnI4", "space_group": "I-4", "property": "orbital make-up of the electronic states", "method": {"name": "r²SCAN+U+rVV10 (U = 1.7 eV on Mn), with Löwdin's projections of the states", "program": "our DFT code", "known_error": "In our tests on eleven compounds of Cr to Ni, VASP's U, which acts on other orbitals than our DFT code's, gave the d states 1 to 9 points more of the valence edge, in one made the lowest empty state another band's, and moved the d states' centre up by up to 0.4 eV and the anion's p down by up to 0.6 in the five where those were compared, while another choice of orbitals often changes a share by 10 to 60% of itself."}, "notes": ["Our DFT code projects the states on free atoms' orbitals, made orthogonal by Löwdin's method, and our own script averages over energy, so counts and shares are approximate.", "A shell's centre is the mean energy of the middle 80% of its filled states, over all its element's atoms, and its marks are the means around their 10% and 90% points. Its count includes its share of the bonds, so a formally empty shell has one too.", "Energies are from the Fermi level, and states are counted down to −12 eV, or −17 for I 5p. A shell may have gaps between its marks, so its centre is a mean and needn't be a level. Weight in a distant band can pull a mark far out, and the centre too.", "The U lowers the filled states of the shell that it acts on and raises the empty ones, so these figures depend on its size.", "Densities of states are of both spins, and are converged to about 5%, except beside narrow peaks and in dips. Those at the Fermi level are averaged over about 0.1 eV, so beside a steep edge they take in its tail.", "The rest of the states lies in shells that aren't named, such as most elements' outer s, or in no orbital, as between the atoms. Most metals' empty p shells aren't projected on, so their neighbours' counts and shares take in part of that weight.", "These states are calculated without spin–orbit coupling, which would split I 5p.", "The remaining notes are on the crystal's structure and ground state.", "r²SCAN binds monovalent Cu in halides too weakly against divalent Cu and the metal, by 0.3 to 0.5 eV for each Cu atom in our tests against measurement. So it makes the real CuCl, CuBr and CuI unstable, and halides with less Cu too stable.", "r²SCAN+U+rVV10 can choose the wrong magnetic order, or give one to a crystal that really has none."], "caution": "The crystal's structure or ground state is in some doubt; see the notes after the results.", "values": {"filled_shells": {"Cu 3d": {"electrons_per_atom": 9.7, "centre_eV": -1.95, "lower_mark_eV": -3.1, "upper_mark_eV": -0.6}, "Mn 3d": {"electrons_per_atom": 5.2, "centre_eV": -4.06, "lower_mark_eV": -4.6, "upper_mark_eV": -1.9}, "I 5p": {"electrons_per_atom": 5.4, "centre_eV": -2.12, "lower_mark_eV": -4.0, "upper_mark_eV": -0.5}}, "states_at_the_fermi_level_per_eV_per_atom": 0.63, "mean_states_per_eV_per_atom_in_ranges_from_the_fermi_level": {"−1.5 to 0 eV": 1.3, "−0.3 to 0 eV": 0.6, "0 to 0.3 eV": 0.48, "0 to 1.5 eV": 0.11}, "shares_at_the_fermi_level_percent": {"I 5p": 68, "Cu 3d": 28, "Mn 3d": 2, "the rest": 2}, "states_at_the_fermi_level_per_eV_per_atom_of_its_element": {"Cu 3d": 1.07, "Mn 3d": 0.088, "I 5p": 0.64}}, "structure": {"cell": {"a": 6.115, "c": 11.273}, "sites": [["Cu", "2a", 0, 0, 0], ["Mn", "2c", 0, 0.5, 0.25], ["I", "8g", 0.2639, 0.2385, 0.1213]], "relaxed_in": "r²SCAN+U+rVV10 (U = 1.7 eV on Mn)", "starting_structure": "a calculated one from the Alexandria database"}, "ground_state": {"method": "r²SCAN+U+rVV10", "program": "our DFT code", "energy_above_hull_meV_per_atom": 75, "magnetic_order": "ferrimagnetic"}, "notes_on_the_results": {"notes": ["Within 1.5 eV of the Fermi level the density of states, per eV and atom and averaged over about 0.1 eV, is highest (1.84) at −0.45 eV. Within 1.5 eV of the Fermi level it is lowest (0.000) at the upper end of that range.", "The remaining notes are on the crystal's structure and ground state.", "The Mn ions lie on a symmetry axis and, by a rough count from the net moment, may have their d level partly filled. Uniform strains that split it led to no clearly lower state, but no run started from a Jahn–Teller distortion that alternates from ion to ion. So r²SCAN+U+rVV10 could have missed a gap that needs such a distortion, or an order of the orbitals or charges.", "The electrons with a U may settle in several states, and this is the lowest that a search found in this cell.", "The crystal comes out as a metal with its U, which suits insulators: a U favours moments, and an order of charges or orbitals that would open a gap can be missed."]}, "run_times": {"this_property": ["Our DFT code, r²SCAN+U+rVV10 single point with density of states (6 atoms, 7×7×7 k-mesh, 12×12×12 k-mesh for the density of states, spin-polarised): 66 s on 16 vCPUs (AMD EPYC)."]}}